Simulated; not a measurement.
{"formula": "PtO2", "space_group": "Pnnm", "property": "self-trapping of a carrier as a small polaron", "of": {"carrier": "hole"}, "method": {"name": "r²SCAN supercell at one k-point, searched from several distortions in PBEsol, with the carrier's self-interaction avoided by taking its energy from an orbital of the distorted, neutral cell and its forces from a run with a twentieth of it", "program": "VASP 6.6.1, with our DFT code for the permittivities", "known_error": "In 34 cases in oxides and halides, of which only three were free holes, it agreed with measurement on whether a carrier traps itself."}, "notes": ["The values leave out spin–orbit coupling.", "The remaining notes are on the crystal's structure and ground state.", "The measured crystal that matches it was made under high pressure, and may be only metastable at normal pressure."], "caution": "Some of these results are doubtful; see the notes after them.", "values": {"trapping_energy_eV": 0.0}, "structure": {"cell": {"a": 4.53, "b": 4.51, "c": 3.147}, "sites": [["Pt", "2a", 0, 0, 0], ["O", "4g", 0.2621, 0.3578, 0]], "relaxed_in": "r²SCAN", "starting_structure": "a measured one from the Crystallography Open Database"}, "ground_state": {"method": "r²SCAN", "program": "our DFT code", "energy_above_hull_meV_per_atom": 0, "magnetic_order": "none"}, "notes_on_the_results": {"notes": ["The supercell has 78 atoms, and its images lie 9.6 Å apart. In that cell, at one mean-value k-point, away from Γ, VASP relaxed five starting distortions with PBEsol, in which none bound the hole, and then the likeliest of them with r²SCAN. In r²SCAN, at that k-point, the undistorted cell's highest filled orbital is 65% on Pt and 35% on O, counting only what lies within spheres about the atoms.", "No self-trapped hole was found. From the likeliest starting structure it spread too far to count as localised in both functionals, even when the forces that it exerts on the atoms were artificially increased. So the trapping energy is given as 0. A large polaron, wider than the cell, isn't ruled out.", "A starting distortion around a single atom was calculated for Pt and O. Much of the valence-band top lies on Pt.", "The remaining notes are on the crystal's structure and ground state.", "In our tests on compounds of Rh, Ir, Pd, Pt or Au with oxygen or a halogen, so narrow a gap in r²SCAN was typically 45 to 65% narrower than HSE06's, which may itself be too wide."]}, "run_times": {"this_property": ["Our DFT code, r²SCAN single point (6 atoms, 175 k-points): 6 s on 4 vCPUs (AMD EPYC).", "Our DFT code, r²SCAN DFPT Γ-point phonons, permittivity and Born charges with their ground state (6 atoms, 350 k-points, further k-points of its own for the field's response): 16 s on 16 vCPUs (AMD EPYC).", "pydefect, finite-size charge corrections, 2 runs: 2 to 3 s each on 4 vCPUs (AMD EPYC)."]}}